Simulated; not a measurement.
{"formula": "Ra3CoO5", "space_group": "I4/mcm", "property": "magnetic ground state among collinear orders", "method": {"name": "r²SCAN+U (U = 2.3 eV on Co)", "program": "dft", "known_error": "On oxides and halides with a U in our tests, it told rightly whether a magnet has a net moment or is an antiferromagnet in 158 of 184, missed measured ordered moments by 0.3 μB on average, and gave an order to 10 of 11 that really have none."}, "notes": ["The moments are spins alone, and a site's is that within a sphere whose radius is about 0.4 of its atom's shortest bond.", "A label such as O2 counts that element's sites, in the structure's order.", "The values with spin–orbit coupling rest on a further run, with no atom moved and the spins started along c. All the others leave it out.", "One compound that might be among its lowest competing phases, Ra₈Co₇O₂₁ (structure by analogy, space group Fdd2, with 72 atoms in its primitive cell), went uncalculated, so the energy above the hull may be too low.", "Nearly all the compounds of Ra from which the hull is built are copies of like elements' compounds, so a missing competing phase is likelier than usual.", "In our tests on oxides, the gap in r²SCAN with a U missed measured ones by 0.5 eV on average, and was about as often too wide as too narrow.", "With spin–orbit coupling a gap in r²SCAN+U is usually too narrow, so it needn't be nearer the real one than the gap without."], "caution": "Some of these results are doubtful; see the notes after them.", "values": {"magnetic_order": "antiferromagnetic", "kind_of_order_is_decided_in_this_method": true, "net_moment_μB_per_formula_unit": 0.0, "site_moments_μB": {"Co": [2.95, -2.95], "O2": [0.37, -0.37]}, "with_spin_orbit": {"sizes_of_spin_moments_μB": {"Co": 2.95, "O": {"from": 0.0, "to": 0.37}}}, "without_it_on_the_same_k_points": {"sizes_of_spin_moments_μB": {"Co": 2.95, "O": {"from": 0.0, "to": 0.37}}}, "list_of_orders": [{"order": "the ground state's order (spins opposed in none of the Co–Co pairs at 5.32 Å and all at 5.92 Å)", "energy_meV_per_magnetic_atom": -1.3}, {"order": "spins opposed in half of the Co–Co pairs at 5.32 Å and none at 5.92 Å", "energy_meV_per_magnetic_atom": -0.3}, {"order": "spins opposed in half of the Co–Co pairs at 5.32 Å and half at 5.92 Å", "energy_meV_per_magnetic_atom": -0.1}, {"order": "spins opposed in all of the Co–Co pairs at 5.32 Å and none at 5.92 Å", "energy_meV_per_magnetic_atom": -0.1}, {"order": "parallel spins", "energy_meV_per_magnetic_atom": 0}]}, "structure": {"cell": {"a": 7.521, "c": 11.842}, "sites": [["Ra", "4a", 0, 0, 0.25], ["Ra", "8h", 0.1776, 0.6776, 0], ["Co", "4b", 0, 0.5, 0.25], ["O", "4c", 0, 0, 0], ["O", "16l", 0.1348, 0.6348, 0.3415]], "relaxed_in": "r²SCAN+U (U = 2.3 eV on Co)", "starting_structure": "a guess, made by putting other elements into another crystal's structure, with its cell estimated from like compounds, by learned potentials and a fit to DFT's volumes"}, "ground_state": {"method": "r²SCAN+U", "program": "dft", "energy_above_hull_meV_per_atom": 0}, "notes_on_the_results": {"notes": ["By their coarse meshes of k-points, the list's energies can be several meV off.", "Spins are parallel out to 5.32 Å, and opposed in all of the Co–Co pairs at 5.92 Å and in none at 7.52 Å. The spins form alternating (001) layers, 5.9 Å apart.", "This is the lowest state found from eight collinear starts. The list's distances and energies, per Co, are from rougher runs with fewer k-points, on the structure relaxed from parallel spins. With the full k-points, and relaxed only where that promised a gain, this state lies 1.3 meV per Co below parallel spins. Relaxing this order promised next to no gain, so its structure is the one to which the parallel start relaxed. The list leaves out further states, from −0.1 up.", "The ground state's band edges weren't searched for again with spin–orbit coupling, so its gap with that may be too wide."]}}